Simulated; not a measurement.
{"formula": "Rb2TlCrBr6", "space_group": "P2_1/c", "property": "orbital make-up of the electronic states", "method": {"name": "r²SCAN+U+rVV10 (U = 1 eV on Cr), with Löwdin's projections of the states", "program": "our DFT code", "known_error": "In our tests on eleven compounds of Cr to Ni, VASP's U, which acts on other orbitals than our DFT code's, gave the d states 1 to 9 points more of the valence edge, in one made the lowest empty state another band's, and moved the d states' centre up by up to 0.4 eV and the anion's p down by up to 0.6 in the five where those were compared, while another choice of orbitals often changes a share by 10 to 60% of itself."}, "notes": ["Our DFT code projects the states on free atoms' orbitals, made orthogonal by Löwdin's method, and our own script averages over energy, so counts and shares are approximate.", "A shell's centre is the mean energy of the middle 80% of its filled states, over all its element's atoms, and its marks are the means around their 10% and 90% points. Its count includes its share of the bonds, so a formally empty shell has one too.", "Energies are from the valence-band top, and states are counted down to −17 eV. A shell may have gaps between its marks, so its centre is a mean and needn't be a level. Weight in a distant band can pull a mark far out, and the centre too.", "The U lowers the filled states of the shell that it acts on and raises the empty ones, so these figures depend on its size.", "The shares of the highest filled and the lowest empty state are means over any states that are degenerate with them. Those within 0.3 eV can differ, since a flatter band nearby can outweigh that state.", "The rest of the states lies in shells that aren't named, such as most elements' outer s, or in no orbital, as between the atoms. Most metals' empty p shells aren't projected on, so their neighbours' counts and shares take in part of that weight.", "These states are calculated without spin–orbit coupling, which would split Br 4p, Rb 4p and Tl 6p.", "The remaining notes are on the crystal's structure and ground state.", "In our tests on five chlorides and bromides, the gap in r²SCAN with a U was up to 1.5 eV too narrow.", "r²SCAN+U+rVV10 can choose the wrong magnetic order, or give one to a crystal that really has none."], "structure": {"cell": {"a": 7.507, "b": 8.051, "c": 13.411, "beta": 124.46}, "sites": [["Rb", "4e", 0.2829, 0.0763, 0.754], ["Tl", "2a", 0, 0, 0], ["Cr", "2d", 0.5, 0, 0.5], ["Br", "4e", 0.1987, 0.0111, 0.2779], ["Br", "4e", 0.2563, 0.6643, 0.0381], ["Br", "4e", 0.3737, 0.2294, 0.0374]], "relaxed_in": "r²SCAN+U+rVV10 (U = 1 eV on Cr)", "starting_structure": "a calculated one from the Alexandria database"}, "values": {"filled_shells": {"Rb 4p": {"electrons_per_atom": 6.0, "centre_eV": -9.55, "lower_mark_eV": -9.6, "upper_mark_eV": -9.5}, "Tl 6s": {"electrons_per_atom": 1.9, "centre_eV": -3.45, "lower_mark_eV": -5.0, "upper_mark_eV": -0.1}, "Tl 6p": {"electrons_per_atom": 0.9, "centre_eV": null, "lower_mark_eV": null, "upper_mark_eV": -1.1}, "Cr 3d": {"electrons_per_atom": 4.5, "centre_eV": -2.28, "lower_mark_eV": -3.7, "upper_mark_eV": -0.8}, "Br 4p": {"electrons_per_atom": 5.5, "centre_eV": -1.67, "lower_mark_eV": -3.3, "upper_mark_eV": -0.6}}, "shares_within_0.3_eV_of_the_valence_band_top_percent": {"Br 4p": 73, "Tl 6s": 20, "Cr 3d": 5, "the rest": 2}, "shares_within_0.3_eV_of_the_conduction_band_bottom_percent": {"Cr 3d": 54, "Br 4p": 33, "Tl 6p": 6, "Tl 6s": 2, "the rest": 6}, "shares_of_the_highest_filled_state_percent": {"Br 4p": 74, "Tl 6s": 24, "the rest": 2}, "shares_of_the_lowest_empty_state_percent": {"Cr 3d": 57, "Br 4p": 30, "Tl 6p": 6, "the rest": 6}}, "ground_state": {"method": "r²SCAN+U+rVV10", "program": "our DFT code", "energy_above_hull_meV_per_atom": 29, "magnetic_order": "antiferromagnetic"}, "notes_on_the_results": {"notes": ["Part of Tl 6p lies far down, among the s bands, which pull its lower mark down to −14.0 eV, and can pull its centre too, which comes out at −4.74 eV, so neither is given as a value.", "The highest energy at which Rb 4p holds most of the states is −9.48 eV, and the next band begins 4.20 eV above that."]}, "run_times": {"this_property": ["Our DFT code, r²SCAN+U+rVV10 single point with density of states (40 atoms, 3×3×3 k-mesh, 175-point k-mesh for the density of states, spin-polarised): 5.3 min on 16 vCPUs (Intel Xeon)."]}}